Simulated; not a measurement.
{"formula": "Ag6RhF12", "space_group": "R-3", "property": "electric field gradients and quadrupole couplings", "method": {"name": "r²SCAN", "program": "dft", "known_error": "In our tests on 74 crystals, none a known magnet or with a U, 83 quadrupole couplings lay typically 10% from the measured ones, but small ones can be far off, and in four salts with nearly degenerate d orbitals Fe's Mössbauer splittings were mostly 1.6 to 3 times too large."}, "notes": ["The gradients are for atoms at rest. Vzz is the tensor's principal value of largest size. A site's number counts its element's sites in the structure's order.", "The gradients are those of the magnetic state, whose order, uneven filling of the orbitals or slight distortion can give a site a gradient or an asymmetry that the structure's symmetry forbids. Where it makes a site's atoms differ, the largest is given.", "The remaining notes are on the crystal's structure and ground state.", "Without a U, r²SCAN can turn an insulating oxide or halide with moments into a metal.", "r²SCAN can give a metal moments that are too large, or that the real one lacks, and can choose the wrong order."], "caution": "Some of these results are doubtful; see the notes after them.", "structure": {"cell": {"a": 9.972, "c": 9.629}, "sites": [["Ag", "18f", 0.0417, 0.253, 0.6531], ["Rh", "3a", 0, 0, 0], ["F", "18f", 0.0196, 0.2263, 0.3952], ["F", "18f", 0.048, 0.1842, 0.8917]], "relaxed_in": "r²SCAN", "starting_structure": "a calculated one from the Alexandria database"}, "values": {"sites": {"Ag": {"Vzz_1e21_V_per_m2": 3.94, "asymmetry": 0.46, "Vzz_axis": "at 21° to its shortest bond (to F)"}, "Rh": {"Vzz_1e21_V_per_m2": -2.93, "asymmetry": 0.0}, "F1": {"Vzz_1e21_V_per_m2": 6.86, "asymmetry": 0.64}, "F2": {"Vzz_1e21_V_per_m2": 13.9, "asymmetry": 0.07}}}, "ground_state": {"method": "r²SCAN", "program": "dft", "energy_above_hull_meV_per_atom": 0, "magnetic_order": "ferromagnetic", "kind_of_order_is_decided_in_this_method": false}, "notes_on_the_results": {"notes": ["By Löwdin's projections, Ag's d orbitals hold 9.68 electrons, and dxy + dx²−y² − (dxz + dyz)/2 − dz² is +0.24, with z along the axis of Vzz. These counts move charge from anions to cations, so they compare only between sites with like neighbours, and to about 0.03 electron. A positive imbalance makes Vzz more positive, but uneven p orbitals, which aren't counted, often outweigh it.", "At Rh, F1 and F2, a coarser mesh of k-points may change the gradient by up to a quarter, or by 0.04 × 10²¹ V/m² where it is small.", "The remaining notes are on the crystal's structure and ground state.", "The magnetic order is undecided, since the lowest states are too close to rank with confidence.", "The Rh ions lie on a symmetry axis and, by a rough count from the net moment, may have their d level partly filled, and no run started from a Jahn–Teller distortion that alternates from ion to ion. So r²SCAN could have missed a gap that needs such a distortion, or an order of the orbitals or charges."]}, "run_times": {"this_property": ["r²SCAN single point with electric field gradients, 2 runs (19 atoms, spin-polarised): 44 s (320 k-points) and 71 s (800 k-points) on 16 vCPUs (AMD EPYC).", "r²SCAN single point (19 atoms, 324 k-points, spin-polarised): 58 s on 16 vCPUs (AMD EPYC).", "Together these used 46 vCPU-minutes."]}}